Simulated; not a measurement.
{"series": "CCCHCHCCC*, on the clean faces of conductors", "what_changes": "the face", "about": "These values are gathered from the members' own records, and the series may have further members that aren't given here. A pair of members is compared in the methods that have both. The methods disagree on it if two put it in opposite orders, each by more than any stated margin, and it's otherwise too close to tell if one is within that margin. Signs are counted likewise. A percentage is null where the mean size is within the margin. Agreement between methods doesn't show that they're right.", "quantities": [{"quantity": "the energy of 7 CH4(g) → CCCHCHCCC* + 13 H2(g), in eV", "methods_and_checks": ["Plane-wave PAW DFT. rev-vdW-DF2 made the structures and vibrations, from starts that learned potentials proposed, and r²SCAN+rVV10, optB88-vdW and RPBE are single points on those structures. optB88-vdW is close kin to rev-vdW-DF2, so their agreement shows little, and RPBE has no dispersion, so it binds large fragments too weakly. A star marks what is adsorbed. Each fragment is alone in its cell on a clean face, where a film that grows is crowded and rough. Energies are electronic, with no zero-point energy unless they say so. Against 9 binding energies of H, O and small molecules on Ru, Rh and Ir, derived from measurements, the mean absolute error was 0.33 eV (29% of the mean size) in rev-vdW-DF2, 0.49 (43%) in r²SCAN+rVV10, 0.33 (29%) in optB88-vdW and 0.29 (25%) in RPBE. In rev-vdW-DF2, all of them were too strong. RPBE's error is mostly that of NH₃ and two alkanes, which it binds too weakly or not at all. In rev-vdW-DF2, 7 differences between them of over 0.2 eV (0.61 on average) were 25% off, and 100% had the right sign. So rev-vdW-DF2 missed our pass mark (0.2 eV and 25%, with differences under 50% off and 85% right in sign). Trends between faces are barely tested. No measured case had a halogen, a precursor or a large ligand, or was on Mo or a compound."], "members": [{"member": "Mo(110)", "rev-vdW-DF2": 6.09, "r²SCAN+rVV10": 6.85, "optB88-vdW": 6.28, "RPBE": 8.34}, {"member": "Ru(0001)", "rev-vdW-DF2": 8.11, "r²SCAN+rVV10": 8.96, "optB88-vdW": 8.36, "RPBE": 10.51}], "agreement": {"margin": 0.05, "all methods but RPBE": {"on_each_member's_sign": {"agree": 2, "disagree": 0}, "on_each_pair's_order": {"agree": 1, "disagree": 0}}, "all methods": {"on_each_member's_sign": {"agree": 2, "disagree": 0}, "on_each_pair's_order": {"agree": 1, "disagree": 0}}, "r²SCAN+rVV10 against rev-vdW-DF2": {"on_each_member's_sign": {"agree": 2, "disagree": 0}, "on_each_pair's_order": {"agree": 1, "disagree": 0}, "mean_difference": 0.805, "mean_absolute_difference_as_percent_of_the_mean_size": 11.3, "mean_absolute_difference_in_changes_between_members_as_percent_of_their_mean_size": 4.5}, "optB88-vdW against rev-vdW-DF2": {"on_each_member's_sign": {"agree": 2, "disagree": 0}, "on_each_pair's_order": {"agree": 1, "disagree": 0}, "mean_difference": 0.22, "mean_absolute_difference_as_percent_of_the_mean_size": 3.1, "mean_absolute_difference_in_changes_between_members_as_percent_of_their_mean_size": 3.0}, "RPBE against rev-vdW-DF2": {"on_each_member's_sign": {"agree": 2, "disagree": 0}, "on_each_pair's_order": {"agree": 1, "disagree": 0}, "mean_difference": 2.33, "mean_absolute_difference_as_percent_of_the_mean_size": 32.7, "mean_absolute_difference_in_changes_between_members_as_percent_of_their_mean_size": 7.4}}}]}